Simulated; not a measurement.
{"formula": "Li4BeH6", "space_group": "Cc", "property": "orbital make-up of the electronic states", "method": {"name": "r²SCAN, with Löwdin's projections of the states", "program": "our DFT code", "known_error": "In our tests on 61 crystals, our DFT code and VASP agreed within 0.05 eV on a centre and 1 point on a share nine times in ten, but another choice of orbitals often changes a share by 10 to 60% of itself, and typically moves a centre by 0.1 eV, or by 0.3 for an early metal's d and 0.7 for a metal's p."}, "notes": ["Our DFT code projects the states on free atoms' orbitals, made orthogonal by Löwdin's method, and our own script averages over energy, so counts and shares are approximate.", "A shell's centre is the mean energy of the middle 80% of its filled states, over all its element's atoms, and its marks are the means around their 10% and 90% points. Its count includes its share of the bonds, so a formally empty shell has one too.", "Energies are from the valence-band top, and states are counted down to −12 eV. A shell may have gaps between its marks, so its centre is a mean and needn't be a level. Weight in a distant band can pull a mark far out, and the centre too.", "The shares of the highest filled and the lowest empty state are means over any states that are degenerate with them. Those within 0.3 eV can differ, since a flatter band nearby can outweigh that state.", "The remaining notes are on the crystal's structure and ground state.", "The gap in r²SCAN is typically 20 to 30% too narrow, by our tests."], "caution": "Some of these results are doubtful; see the notes after them.", "values": {"filled_shells": {"H 1s": {"electrons_per_atom": 1.3, "centre_eV": -1.46, "lower_mark_eV": -4.1, "upper_mark_eV": -0.3}}, "shares_within_0.3_eV_of_the_valence_band_top_percent": {"H 1s": 84, "the rest": 16}, "shares_within_0.3_eV_of_the_conduction_band_bottom_percent": {"H 1s": 12, "the rest": 88}, "shares_of_the_highest_filled_state_percent": {"H 1s": 84, "the rest": 16}, "shares_of_the_lowest_empty_state_percent": {"H 1s": 18, "the rest": 82}}, "structure": {"cell": {"a": 9.112, "b": 5.125, "c": 9.211, "beta": 112.44}, "sites": [["Li", "4a", 0, 0.0921, 0], ["Li", "4a", 0.1278, 0.3075, 0.3455], ["Li", "4a", 0.3072, 0.3757, 0.6847], ["Li", "4a", 0.346, 0.1098, 0.9927], ["Be", "4a", 0.0662, 0.2222, 0.7494], ["H", "4a", 0.1077, 0.4534, 0.6841], ["H", "4a", 0.1295, 0.26, 0.9165], ["H", "4a", 0.1387, 0.0013, 0.2106], ["H", "4a", 0.3207, 0.244, 0.505], ["H", "4a", 0.3978, 0.2944, 0.1836], ["H", "4a", 0.4473, 0.2853, 0.8818]], "relaxed_in": "r²SCAN", "starting_structure": "a calculated one from the Alexandria database"}, "ground_state": {"method": "r²SCAN", "program": "our DFT code", "energy_above_hull_meV_per_atom": 20, "magnetic_order": "none"}, "notes_on_the_results": {"notes": ["The rest of the states lies in shells that aren't named, such as most elements' outer s, or in no orbital, as between the atoms. At the conduction-band bottom it is so large that the named shells are a poor description. Most metals' empty p shells aren't projected on, so their neighbours' counts and shares take in part of that weight."]}, "run_times": {"this_property": ["Our DFT code, r²SCAN single point with density of states (22 atoms, 6×6×6 k-mesh, 13×13×13 k-mesh for the density of states): 53 s on 16 vCPUs (Intel Xeon)."]}}